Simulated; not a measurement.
{"material": "amorphous W₅₈B₃₇Ta₅", "nominal_atomic_percent": {"B": 37.0, "Ta": 5.0, "W": 58.0}, "how_its_cells_were_made": "The learned potential PET-MAD-S 1.6 cooled 6 melts of about 100 atoms (starting temperature 4500 K) at 120 K/ps, with its pressure corrected to DFT's, to 45% of their starting temperature, and then to 300 K in a few ps. VASP, in r²SCAN at one k-point, without spin, then relaxed each glass's atoms and volume at 0 K. So fast a quench leaves more disorder than a real glass has, and the composition may really crystallise or unmix.", "cell": "Number 1 of 6. One cell's values scatter about the glass's.", "atoms_in_the_cell": {"B": 37, "Ta": 5, "W": 58}, "structure": {"method": "A learned potential's quench, relaxed in r²SCAN by VASP.", "cubic_cell_side_angstrom": 10.8, "positions_angstrom": {"B": [[0.41, 6.99, 7.67], [6.87, 6.06, 9.41], [0.07, 5.65, 1.29], [3.29, 10.32, 10.4], [9.23, 1.86, 2.37], [6.84, 1.35, 5.66], [2.82, 3.09, 7.36], [3.51, 7.18, 6.84], [9.63, 2.94, 8.86], [5.56, 7.95, 3.98], [6.91, 4.28, 2.83], [10.74, 4.22, 5.58], [1.47, 7.61, 3.78], [4.16, 2.77, 6.34], [5.63, 1.57, 10.76], [8.43, 6.6, 10.17], [5.7, 9.48, 1.4], [1.48, 10.07, 7.57], [2.25, 9.96, 1.29], [3.72, 0.07, 3.62], [3.81, 3.21, 2.86], [9.23, 6.31, 3.7], [10.08, 9.02, 5.35], [6.21, 3.14, 10.48], [1.26, 1.42, 4.99], [2.17, 0.82, 0.47], [2.29, 3.9, 2.53], [9.88, 9.04, 2.34], [2.52, 6.76, 2.54], [9.31, 0.49, 10.78], [5.33, 7.86, 2.24], [0.44, 0.44, 8.27], [8.61, 1.11, 5.32], [6.75, 8.21, 6.86], [6.15, 5.28, 7.92], [5.84, 9.45, 7.75], [6.97, 1.73, 7.7]], "Ta": [[2.45, 6.91, 8.96], [8.98, 0.7, 8.66], [1.07, 9.76, 9.98], [5.6, 10.26, 9.92], [4.49, 5.56, 1.98]], "W": [[3.19, 2.94, 0.55], [7.49, 2.32, 3.76], [3.44, 8.75, 3.23], [1.67, 5.52, 6.49], [0.45, 3.17, 1.52], [8.86, 2.77, 6.66], [10.3, 2.42, 4.27], [3.77, 8.22, 0.42], [9.15, 9.16, 0.11], [10.53, 0.23, 6.13], [0.78, 2.47, 7.09], [0.84, 9.91, 3.76], [1.69, 8.42, 6.06], [6.28, 3.46, 6.4], [8.95, 10.52, 3.78], [5.13, 0.64, 6.94], [6.96, 6.38, 3.12], [4.06, 4.93, 7.21], [2.41, 3.43, 4.94], [7.56, 8.81, 2.49], [6.48, 7.56, 0.33], [4.72, 8.8, 5.83], [7.2, 4.94, 0.63], [0.39, 1.91, 10.01], [10.66, 7.03, 9.83], [8.36, 4.83, 5.06], [10.21, 8.95, 7.8], [10.29, 6.77, 5.59], [4.79, 5.08, 10.02], [2.81, 0.07, 5.61], [7.55, 3.82, 8.87], [2.68, 1.15, 8.81], [0.69, 5.46, 3.49], [5.73, 2.78, 1.8], [7.38, 0.4, 1.36], [7.73, 8.53, 8.83], [5.23, 4.43, 4.28], [8.56, 2.5, 0.34], [5.24, 7.35, 8.46], [7.64, 10.28, 6.54], [5.96, 10.36, 3.92], [2.16, 1.51, 2.93], [9.16, 6.9, 1.53], [9.87, 4.63, 10.41], [8.11, 6.4, 7.45], [10.77, 0.34, 1.57], [4.76, 1.83, 4.41], [4.89, 2.59, 8.71], [2.09, 4.09, 9.2], [3.33, 6.41, 4.68], [3.5, 9.38, 8.26], [10.19, 4.86, 7.76], [8.04, 8.02, 5.04], [0.92, 8.07, 1.6], [2.11, 5.59, 0.65], [4.3, 0.38, 1.51], [5.94, 6.4, 5.85], [9.13, 4.35, 2.48]]}}, "density": {"method": "The volume that VASP's r²SCAN gave after the learned potential's quench.", "known_error": "Against 31 measured amorphous metals it was 3% high on average, and its root-mean-square error in a change was 9%.", "g_per_cm3": 15.8}, "resistivity": {"method": "Calculated by the Kubo–Greenwood formula, in r²SCAN without spin, by our plane-wave PAW DFT code, at 500 eV on a shifted 3×3×3 mesh. The formula's delta function is broadened to a half-width of 0.1 eV at 1/e of its height. The conductivity is averaged over the axes. The structure is VASP's relaxed one, with no thermal motion, so the temperature enters only by the Fermi function. Spin–orbit coupling, localisation beyond the cell, and a real sample's impurities, voids and surfaces are left out.", "known_error": "It narrowly missed our bar on 93 measured amorphous metals with under 40% of Mn, Fe and Co. It was about 10% low on average, and the root-mean-square error of the logarithm was 26% (32% among films), against 53% for one constant. By a split made afterwards, the 71 that are based on transition metals give 21% against 28%, with 83% of clearly different pairs in the right order, where our bar is 85%. All ten that measure over 300 µΩ cm came out at 0.4 to 0.7 of that. Only one of the 93 held nitrogen, and none was a boride or phosphide of an early transition metal.", "at_300_k_microohm_cm": 189.0, "at_other_broadenings_microohm_cm": {"0.05 eV": 198.0, "0.2 eV": 175.0, "0.4 eV": 163.0}, "notes_on_the_results": {"cautions": ["Among the checked alloys that were calculated at 100 to 200 µΩ cm, one constant did as well as this method (22%), so a small difference from another such alloy may not be real."]}}, "density_of_states": {"method": "Our sums over the same levels, in r²SCAN without spin, by our plane-wave PAW DFT code, each broadened by exp(−x²/s²) with s = 0.15 eV, and counting both spins.", "known_error": "It wasn't checked against measurements. A measured Sommerfeld coefficient is larger than the bare one, by the electrons' coupling to vibrations and spins.", "at_the_fermi_level_per_ev_and_atom": 0.39}, "run_times": ["r²SCAN ground state and Kubo–Greenwood sums in our DFT code (100 atoms): 130 s on 16 vCPUs (AMD EPYC)."]}